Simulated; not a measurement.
{"formula": "Sc2CoNiGa", "space_group": "Imm2", "property": "magnetocrystalline anisotropy and orbital moments", "method": {"name": "r²SCAN with spin–orbit coupling, in the projected form, by second variation, summed by tetrahedra", "program": "dft", "known_error": "On 20 ferromagnetic metals in our tests, given their measured structures and orders, it had the measured easy direction for 16 and the anisotropy constant within a factor of two for 10, but another order can reverse its sign. r²SCAN has no unique form for spins that can tilt. On 60 random magnets with small cells, in the DFT code but with smearing, older PAW data and coarser k-meshes, the spin–orbit part in its multicollinear form, which we trust less, differed from the projected form's by a median of 21%, and had the other sign for 6. In the projected form, second variation came within 10% of self-consistent runs for 56 of the 58 of those that had both."}, "notes": ["The anisotropy is for 0 K, and includes the dipolar energy. We haven't tested the orbital moments against measurements.", "The remaining notes are on the crystal's structure and ground state.", "r²SCAN puts the magnetic metals Cr, Fe and Co too low in energy beside many of their compounds, so one that has been made can seem unstable, most of all where that element is among its competing phases."], "caution": "The crystal's structure or ground state is in some doubt; see the notes after the results.", "values": {"anisotropy_constant_MJ_per_m3": 0.034, "anisotropy_energy_meV_per_magnetic_atom": 0.017, "easy_axis": "[0.12 1 0]", "hard_axis": "[1 −0.03 0]", "direction_is_clear_of_the_k_point_error": true, "orbital_moments_μB": {"spins along [0.12 1 0]": {"Co": 0.027}, "spins along c": {"Co": 0.024}}}, "structure": {"cell": {"a": 4, "b": 7.554, "c": 5.172}, "sites": [["Sc", "4d", 0, 0.2964, 0], ["Co", "2a", 0, 0, 0.2778], ["Ni", "2a", 0, 0, 0.7329], ["Ga", "2b", 0, 0.5, 0.5078]], "relaxed_in": "r²SCAN", "starting_structure": "a calculated one from the Open Quantum Materials Database"}, "ground_state": {"method": "r²SCAN", "program": "dft", "energy_above_hull_meV_per_atom": 44, "magnetic_order": "antiferromagnetic", "kind_of_order_is_decided_in_this_method": false}, "notes_on_the_results": {"notes": ["In the calculated order, spins are opposed in all of the Co–Co pairs at 4.00 Å and in half at 5.00 Å. The real crystal's pattern can be another.", "Spin–orbit coupling is added to the collinear state by second variation. In r²SCAN the spin moments within atomic spheres are Co ±0.39 μB.", "The easiest direction is [0.12 1 0]. Spins along c cost 0.0167 meV per magnetic atom more, and along [1 −0.03 0], the hardest, 0.0283. The barrier between the first two is K = 0.0343 MJ/m³, to within about 0.0040 from the k-points and how they are summed. The order has less symmetry than the crystal, and this is for the domain whose spins are reversed by the shortest step along [1 −1 1] and kept by that along [111].", "In meV per magnetic atom, the energy along c less that along [0.12 1 0] is made of +0.0138 from spin–orbit coupling in second variation with smearing, +0.0031 from removing the smearing and −0.0002 from the dipolar fields between the atoms (without a sample's shape). Half the change in each element's spin–orbit energy is Sc −0.0018, Co +0.0075, Ni +0.0066, Ga +0.0014. That splits what two elements cause together equally between them, and would add up to the first part if second order were exact.", "Orbital moments are means over a site's atoms, projected on orthogonalised (Löwdin) atomic orbitals, in second variation, and positive where parallel to the atom's spin.", "The dipolar part is summed over the spin density of the run without spin–orbit coupling. It leaves out each atom's field on itself, taking an atom to be all the points that lie nearest to it. With touching spheres as the atoms, it would be −0.0003 meV per magnetic atom, in place of −0.0002.", "In its projected form, r²SCAN sees the spin density only along the direction that is being tested, so a tilt of the spins away from that direction has no exchange field.", "The finest k-mesh has 2,016 points. The directions' energies are summed on it by tetrahedra, which have no smearing but converge more slowly with the k-mesh. The density, the spin and orbital moments and the elements' shares have a Gaussian smearing of 0.1 eV. The PAW data and the cutoff, of 561 eV, are the defaults of the DFT code.", "The remaining notes are on the crystal's structure and ground state.", "The magnetic order is undecided, since the lowest states are too close to rank with confidence. Only some starts reach its moments, and DFT often gives such a metal moments that the real one lacks, so this one's may not be real."]}, "run_times": {"this_property": ["r²SCAN single point (10 atoms, 252 k-points, spin-polarised): 28 s on 8 vCPUs (Intel Xeon).", "NumPy and SciPy, dipolar sum over the spin density: 2 s on 8 vCPUs (Intel Xeon).", "r²SCAN single point with force-theorem magnetic anisotropy, continued from the converged state (10 atoms, 252 k-points, 2,016-point k-mesh for the non-self-consistent bands, spin-polarised): 5.4 min on 8 vCPUs (Intel Xeon).", "Together these used 47 vCPU-minutes."]}}